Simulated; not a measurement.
{"formula": "GeAs4Te7", "space_group": "P-3m1", "property": "vacancy", "of": {"defect": "As vacancy", "site": ["As", "2d", "1/3", "2/3", 0.1556], "charge": 0}, "method": {"name": "r²SCAN+rVV10 supercell, relaxed in a fixed cell", "program": "dft", "known_error": "In 25 pure metals the vacancy's energy was 0.3 eV from the measured one on average and up to 1.1 eV off, and five vacancies other than O's in compounds with a gap were 0.2 to 1.1 eV too low; no alloy or metallic compound was checked, and of magnetic compounds only two oxides, whose O vacancies were 0.3 and 0.9 eV too high."}, "notes": ["It is in a supercell of 84 atoms that repeats every 10.8 Å.", "In the compound the chemical potential of As is at most its element's, and wherever it is lower, the vacancy costs less by as much.", "This functional tends to spread holes that may really be localised, with a distortion and a deep level, and no starting structure was made to localise one.", "Only the neutral defect was calculated, though in a crystal with a gap a charged one may cost less.", "An element's sites are numbered in the order in which the structure lists them.", "The values leave out spin–orbit coupling.", "The remaining notes are on the crystal's structure and ground state.", "The ground state's two gaps alone don't show whether spin–orbit coupling has inverted the bands.", "With spin–orbit coupling a gap in r²SCAN+rVV10 is usually too narrow, unless the bands are inverted, so it needn't be nearer the real one than the gap without."], "caution": "The crystal's structure or ground state is in some doubt; see the notes after the results.", "structure": {"cell": {"a": 4.076, "c": 23.176}, "sites": [["Ge", "1a", 0, 0, 0], ["As", "2d", "1/3", "2/3", 0.1556], ["As", "2d", "1/3", "2/3", 0.421], ["Te", "1b", 0, 0, 0.5], ["Te", "2c", 0, 0, 0.223], ["Te", "2d", "1/3", "2/3", 0.6472], ["Te", "2d", "1/3", "2/3", 0.9247]], "relaxed_in": "r²SCAN+rVV10", "starting_structure": "a calculated one from the Materials Project"}, "values": {"formation_energy_with_its_atom_put_in_its_element_eV": 0.39, "the_same_with_no_atom_moved_eV": 0.91, "element_as": "grey As (space group R-3m)", "change_of_net_moment_muB": null}, "ground_state": {"method": "r²SCAN+rVV10", "program": "dft", "energy_above_hull_meV_per_atom": 21, "magnetic_order": "none"}, "notes_on_the_results": {"notes": ["Of the sites that DFT relaxed, the cheapest is As1.", "Relaxing moves the nearest atoms: 6 Te by 0.01 Å inwards on average.", "It has no moment in this cell, where both spins share an odd number of electrons equally, though a lone vacancy would have at least one unpaired. The crystal's gap in r²SCAN+rVV10 is 0.32 eV, and the vacancy leaves 3.0 holes in the valence band or near it. Its filled levels lie in the valence band or near it, so any electrons that it frees lie that low, which doesn't rule out a deep donor. Electrons or holes crowd the band of so small a cell, and an estimate of that, 0.23 eV, has been taken off the energy. Even so, the vacancy's energy can lie 0.5 eV from a lone one's.", "The vacancy is set against the supercell relaxed without it, which lies 0.11 eV under the undistorted crystal. A learned potential (PET-OMat) gave DFT its first guesses, and found no other low minimum by pushing the atoms around this vacancy. Also relaxed: As2 from the undistorted crystal, 0.22 eV higher (its largest move is As's 0.37 Å); As2 from its first guess, 0.39 eV higher (its largest move is As's 0.33 Å).", "The remaining notes are on the crystal's structure and ground state.", "In r²SCAN+rVV10, a gap as narrow as this crystal's is often half the real one, or less."]}, "run_times": {"this_property": ["The learned potential PET-OMat, relaxations of a supercell with a vacancy (83 atoms, 2 defect positions): 30 s on 16 vCPUs (Intel Xeon).", "r²SCAN+rVV10 relaxation in a fixed cell, 4 runs (9 k-points): from 4.2 min (83 atoms, 9 steps) to 9.5 min (83 atoms, 15 steps) on 16 vCPUs (AMD EPYC), summing to 26 min.", "r²SCAN+rVV10 single point, 11 runs: from 28 s (12 atoms, 168 k-points) to 3.9 min (83 atoms, 9 k-points, spin-polarised) on 16 vCPUs (AMD EPYC), summing to 31 min.", "r²SCAN+rVV10 single point (12 atoms, 63 k-points): 17 s on 4 vCPUs (AMD EPYC).", "Together these used 15 vCPU-hours.", "Its runs, timed or not, include those on the perfect crystal, but not any shared ones behind its element's energy."]}}